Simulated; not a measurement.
{"formula": "Rb5NpS6", "space_group": "C2/m", "property": "refractive index and optical absorption", "method": {"name": "r²SCAN with spin–orbit coupling, by independent particles, with the shift that would give HSE06's gap without the coupling, and without excitons, local fields or phonons", "program": "dft", "known_error": "In our tests it missed 15 measured gaps of compounds of Tl, Pb or Bi by 0.4 eV on average, mostly too low, and eight refractive indices were 4% too high."}, "notes": ["Each transition is smeared by 0.1 eV, which limits how well an onset is placed.", "The remaining notes are on the crystal's structure and ground state.", "With spin–orbit coupling a gap in r²SCAN+rVV10 is usually too narrow, so it needn't be nearer the real one than the gap without."], "caution": "Some of these results are doubtful; see the notes after them.", "values": {"refractive_index_at_long_wavelengths": 2.15, "electronic_permittivity": 4.62, "refractive_index_at_589_nm": 2.27, "refractive_index_at_589_nm_by_polarisation": {"along b": 2.26, "at 18° from c": 2.27, "at 39° from a": 2.28}, "birefringence_at_long_wavelengths": 0.019, "birefringence_at_589_nm": 0.021, "abbe_number": null, "onset_of_direct_absorption_at_1_per_μm_eV": 1.7, "onset_above_band_gap_eV": 0.04, "onset_of_direct_absorption_at_10_per_μm_eV": 2.39, "direct_absorption_at_589_nm_per_μm": 0.35, "efficiency_of_an_ideal_solar_cell_0.5_μm_thick_by_direct_absorption_percent": 24.2}, "structure": {"cell": {"a": 7.913, "b": 13.426, "c": 7.643, "beta": 110.26}, "sites": [["Rb", "2a", 0, 0, 0], ["Rb", "4g", 0, 0.3208, 0], ["Rb", "4h", 0, 0.1637, 0.5], ["Np", "2d", 0, 0.5, 0.5], ["S", "4i", 0.3131, 0, 0.7049], ["S", "8j", 0.1992, 0.3671, 0.7025]], "relaxed_in": "r²SCAN+rVV10", "starting_structure": "a calculated one from the Alexandria database"}, "ground_state": {"method": "r²SCAN+rVV10", "program": "dft", "energy_above_hull_meV_per_atom": 118, "magnetic_order": "none"}, "notes_on_the_results": {"notes": ["Every transition is moved up by 1.26 eV, which without the coupling would make the least direct gap 1.83 eV, as in HSE06. The coupling narrows r²SCAN's least direct gap by 0.13 eV, to 0.44 eV, which the shift makes 1.70 eV. It narrows r²SCAN's band gap by 0.16 eV, and the same change turns the 1.83 eV in HSE06 into 1.66 eV.", "The absorption at 589 nm is rough: near that height above the edge, a sum on this k-mesh without the coupling can give over three times the converged absorption. The absorption that is given below without the coupling is the converged one.", "Up to 9 eV, the mean ε₂, smoothed by 0.1 eV, has 6 peaks, of which the lowest in energy and the most prominent are 1.6 at 1.8 eV, 4.0 at 2.6 eV, 5.2 at 4.7 eV and 6.7 at 5.6 eV.", "Light of 589 nm lies above the direct gap, so the index there is the real part of a complex one, which we haven't tested and which can change fast with the wavelength. The mean index rises by 0.3213 from 656 to 486 nm, for an Abbe number of 4.0, which doesn't count, since the crystal absorbs at or near those wavelengths.", "Sunlight (AM1.5G) offers 23.7 mA/cm² above the band gap of 1.66 eV, of which a film 500 nm thick on a mirror, with no reflection at its front, absorbs 19.4. With only the radiative loss of a perfect absorber with that gap, a film's efficiency would be 24.2%. That is as uncertain as the absorption near the edge.", "Without the coupling, by the same functional and shift, absorption would reach 1 per μm at 2.21 eV, which is 0.38 eV above its band gap of 1.83 eV; at 589 nm the absorption would be 0.10 per μm and the index 2.62; a film's efficiency would be 16.8%.", "With an empty 5f shell, the real absorption can begin far under HSE06's gap. UO₃'s begins about 1 eV under it (Wei et al., Chem. Sci. 16, 6744, 2025), and uranyl salts absorb from 2.5 eV (Skrodzki et al., Sci. Rep. 8, 11629, 2018), though our HSE06 gives UO₂F₂ a gap of 5.0 eV. The shift exceeds the unshifted direct gap with the coupling, so the strength of the absorption near the edge is uncertain. r²SCAN misplaces the f levels of Np, so the transitions from or to them are unreliable.", "HSE06's own gap with the coupling is 1.45 eV, where this spectrum takes 1.66.", "The remaining notes are on the crystal's structure and ground state.", "At its size, the gap in r²SCAN+rVV10 is typically 20 to 40% too narrow, by our tests, and can be under half the real one."]}, "run_times": {"this_property": ["r²SCAN single point (12 atoms, 3×3×3 k-mesh): 19 s on 4 vCPUs (Intel Xeon).", "r²SCAN single point (12 atoms, 5×5×5 k-mesh): 13 s on 16 vCPUs (Intel Xeon).", "r²SCAN single point with band energies (12 atoms, 4×4×4 k-mesh, bands at 96 k-points): 17 s on 16 vCPUs (Intel Xeon).", "r²SCAN single point with band energies (12 atoms, 4×4×4 k-mesh, bands at 24 k-points): 42 s on 4 vCPUs (Intel Xeon).", "HSE06 single point with band energies (12 atoms, 36 k-points, bands at 4 k-points): 4.2 min on 16 vCPUs (Intel Xeon).", "r²SCAN+SOC single point with band energies (12 atoms, 36 k-points, with a search for the band edges over many further k-points): 5.8 min on 16 vCPUs (Intel Xeon).", "r²SCAN+SOC ground state and band symmetries (12 atoms, 4×4×4 k-mesh): 97 s on 16 vCPUs (Intel Xeon).", "r²SCAN+SOC single point with independent-particle optics (12 atoms, 5×5×5 k-mesh, 10×10×10 k-mesh for the optics, 158 empty bands): 35 min on 32 vCPUs (Intel Xeon).", "r²SCAN single point with independent-particle optics (12 atoms, 5×5×5 k-mesh, 10×10×10 k-mesh for the optics, 79 empty bands): 3.2 min on 16 vCPUs (Intel Xeon).", "r²SCAN single point with independent-particle optics (12 atoms, 100 k-points, 79 empty bands, k·p interpolation between the k-points): 39 min on 4 vCPUs (Intel Xeon).", "Together these used 25 vCPU-hours."]}}